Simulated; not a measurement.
{"formula": "Sr2Cu4As3P", "space_group": "P-4m2", "property": "Bader charges", "method": {"name": "r²SCAN, with Bader's analysis of the density", "program": "our DFT code", "known_error": "In our tests on over 100 crystals, our DFT code's and VASP's mean charges of an element differed by 0.01 e in the median, and by about 0.3 e at most, in perchlorates, where our DFT code's match a calculation with all the electrons."}, "notes": ["Sites are numbered by element in the order of the structure's list, and are given only where an element's atoms differ by 0.05 e or more.", "A Bader charge is not an oxidation state: in a salt it's usually smaller, and in an alloy it also counts how the atoms share the space.", "Our own script averages the atoms' charges, and gives any maximum of the density on a bond between two like atoms of a non-metal or metalloid to those atoms.", "Electrons between the atoms, as in an electride, count as an atom's unless the density has a maximum there."], "values": {"mean_charges_e": {"Sr": 1.42, "Cu": 0.09, "As": -0.83, "P": -0.7}, "charges_of_unlike_sites_e": {"As1": -0.51, "As2": -0.99}, "mean_basin_volumes_Å3": {"Sr": 17.6, "Cu": 14.1, "As": 23.2, "P": 20.5}}, "structure": {"cell": {"a": 4.279, "c": 9.929}, "sites": [["Sr", "2g", 0, 0.5, 0.2501], ["Cu", "1a", 0, 0, 0], ["Cu", "1b", 0.5, 0.5, 0], ["Cu", "2g", 0, 0.5, 0.6171], ["As", "1c", 0.5, 0.5, 0.5], ["As", "2g", 0, 0.5, 0.8669], ["P", "1d", 0, 0, 0.5]], "relaxed_in": "r²SCAN", "starting_structure": "a calculated one from the Alexandria database"}, "ground_state": {"method": "r²SCAN", "program": "our DFT code", "energy_above_hull_meV_per_atom": 18, "magnetic_order": "none"}, "run_times": {"this_property": ["Our DFT code, r²SCAN single point with Bader charges (10 atoms, 486 k-points): 45 s on 4 vCPUs (AMD EPYC)."]}}